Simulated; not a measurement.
{"formula": "K2Ni2Mo3O12", "space_group": "P2_1/c", "property": "band gap", "method": {"name": "HSE06, without phonons or spin–orbit coupling", "program": "dft", "known_error": "In our tests on 44 magnetic insulators of 3d metals, HSE06 missed the measured gap, mostly an edge of absorption, by 0.7 eV on average, and was usually too wide."}, "notes": ["The least direct gap is taken within one spin.", "Excitations within a partly filled d shell can absorb light far below this gap.", "Coordinates of k are in the reciprocal axes of the conventional cell.", "The remaining notes are on the crystal's structure and ground state.", "r²SCAN+U can choose the wrong magnetic order, or give one to a crystal that really has none."], "caution": "The crystal's structure or ground state is in some doubt; see the notes after the results.", "structure": {"cell": {"a": 6.965, "b": 8.956, "c": 19.73, "beta": 107.75}, "sites": [["K", "4e", 0.0062, 0.0154, 0.2739], ["K", "4e", 0.3083, 0.5456, 0.0936], ["Ni", "4e", 0.2221, 0.1525, 0.1353], ["Ni", "4e", 0.4202, 0.5742, 0.5579], ["Mo", "4e", 0.0869, 0.1624, 0.9595], ["Mo", "4e", 0.3053, 0.732, 0.4005], ["Mo", "4e", 0.4531, 0.6568, 0.7296], ["O", "4e", 0.0467, 0.2038, 0.3946], ["O", "4e", 0.0593, 0.6661, 0.3541], ["O", "4e", 0.1233, 0.2352, 0.5392], ["O", "4e", 0.1351, 0.5416, 0.5655], ["O", "4e", 0.288, 0.7074, 0.2405], ["O", "4e", 0.3101, 0.0568, 0.9621], ["O", "4e", 0.3192, 0.1606, 0.6961], ["O", "4e", 0.328, 0.0186, 0.2214], ["O", "4e", 0.3319, 0.5899, 0.8708], ["O", "4e", 0.3384, 0.7481, 0.9931], ["O", "4e", 0.4921, 0.1942, 0.8513], ["O", "4e", 0.4919, 0.12, 0.1122]], "relaxed_in": "r²SCAN+U (U = 2.4 eV on Ni and 2.7 eV on Mo)", "starting_structure": "a calculated one from the Materials Project"}, "values": {"band_gap_eV": 4.34, "gap_type": "between opposite spins", "valence_top_at": "zone-boundary point k = (0.5, 0, 0)", "conduction_bottom_at": "Γ", "least_direct_gap_eV": 4.45, "least_direct_gap_at": "Γ", "sizes_of_the_largest_moments_within_atomic_spheres_μB": {"Ni": 1.72}}, "ground_state": {"method": "r²SCAN+U", "program": "dft", "energy_above_hull_meV_per_atom": 0, "band_gap_eV": 3.38, "magnetic_order": "ferrimagnetic", "kind_of_order_is_decided_in_this_method": false}, "notes_on_the_results": {"notes": ["The valence top is in the spin of the negative moments, and the conduction bottom in the other.", "The remaining notes are on the crystal's structure and ground state.", "The magnetic order is undecided, since the lowest states are too close to rank with confidence. Its opposed Ni moments are equal, as in an antiferromagnet, and it counts as ferrimagnetic only because no symmetry relates their sites."]}, "run_times": {"this_property": ["HSE06 single point with band energies (76 atoms, 4 k-points, bands at 2 k-points, spin-polarised): 4.6 min on 32 vCPUs (Intel Xeon)."]}}